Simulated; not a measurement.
{"formula": "ZrNbSb", "space_group": "Pnma", "property": "electric field gradients and quadrupole couplings", "method": {"name": "r²SCAN", "program": "dft", "known_error": "In our tests on 74 crystals, 83 quadrupole couplings of various elements lay typically 10% from the measured ones, and within 25% four times in five, though small ones can be far off."}, "notes": ["The gradients are for atoms at rest. Vzz is the tensor's principal value of largest size. A coupling is the size of eQVzz/h, for the isotope's tabulated quadrupole moment Q (Stone, IAEA, INDC(NDS)-0833, 2021).", "Spin–orbit coupling is left out, which can move the gradients at and beside Sb. In our tests it moved some heavy elements' by next to nothing, and Bi's in Bi₂Se₃ by over half."], "caution": "Some of these results are doubtful; see the notes after them.", "values": {"sites": {"Zr": {"Vzz_1e21_V_per_m2": 3.65, "asymmetry": 0.83, "isotope": "91Zr", "quadrupole_coupling_size_MHz": 15.5, "highest_NQR_line_MHz": 4.23}, "Nb": {"Vzz_1e21_V_per_m2": -6.29, "asymmetry": 0.55, "isotope": "93Nb", "quadrupole_coupling_size_MHz": 48.7, "highest_NQR_line_MHz": 7.91}, "Sb": {"Vzz_1e21_V_per_m2": 4.49, "asymmetry": 0.32, "Vzz_axis": "at 89° to its shortest bond (to Nb)", "isotope": "121Sb", "quadrupole_coupling_size_MHz": 59.0, "highest_NQR_line_MHz": 17.3}}}, "structure": {"cell": {"a": 7.368, "b": 3.812, "c": 8.956}, "sites": [["Zr", "4c", 0.0578, 0.25, 0.1689], ["Nb", "4c", 0.1259, 0.25, 0.5611], ["Sb", "4c", 0.2422, 0.25, 0.8618]], "relaxed_in": "r²SCAN", "starting_structure": "a calculated one from the Open Quantum Materials Database"}, "ground_state": {"method": "r²SCAN", "program": "dft", "energy_above_hull_meV_per_atom": 7, "magnetic_order": "none"}, "notes_on_the_results": {"notes": ["By Löwdin's projections, Sb's p orbital along the axis of Vzz holds 1.21 electrons, and the two across it 1.21 each on average. These counts move charge from anions to cations, so they compare only between sites with like neighbours, and to about 0.03 electron. In our tests an imbalance of under 0.2 electron followed the gradient poorly.", "At Zr and Nb, a coarser mesh of k-points may change the gradient by up to a quarter, or by 0.04 × 10²¹ V/m² where it is small.", "Where the asymmetry is near 1, Vzz's sign and axis say little.", "The remaining notes are on the crystal's structure and ground state.", "The crystal lies 7 meV per atom above another structure of this formula, one from our own calculations in space group I4/mmm."]}, "run_times": {"this_property": ["r²SCAN single point with electric field gradients, 2 runs (12 atoms): 9 s (360 k-points) and 13 s (720 k-points) on 16 vCPUs (AMD EPYC).", "r²SCAN single point (12 atoms, 360 k-points): 10 s on 16 vCPUs (AMD EPYC).", "Together these used 8.5 vCPU-minutes."]}}